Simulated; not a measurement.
{"material": "amorphous SiO₂/largely crystalline HfO₂ with an oxide layer of 50% Nd and 50% Sc, at 3.6×10¹⁴ cations/cm²", "family": "thinner and thicker dipole layers between amorphous silica and largely crystalline hafnia", "design": {"dopant": "Sc", "codopant": "Nd", "share": 50, "cations": 4}, "added_cations_1e14_per_cm2": {"Nd": 1.81, "Sc": 1.81}, "method": "Learned potentials made this structure. NEP89 quenched the two films, and PET-MAD relaxed them, and then, with every mass set to 25 u, melted the middle of the stack at 5000 K, held it at 3200 K for 4.5 ps, cooled it to 1400 K in 9 ps and then to 100 K, and relaxed it. r²SCAN in our DFT code at 500 eV (PAW, Γ point, dipole correction) then relaxed it for up to 12 steps, towards 0.12 eV/Å. Atoms tagged 0 stayed where the potentials put them, and those tagged 2 moved as one body. The undoped stacks' and crystalline oxides' values were calculated beforehand in our DFT code, with the same PAW files. A threshold shift is the vacuum step of a blank, which is the same stack with a layer of HfO₂, less this stack's. The learned potential is poor for open 4f shells, so it melted La in place of Nd, and only the DFT relaxation tells the two apart. There Nd is trivalent, with its 4f electrons held in the core, so their levels are left out of the gap. The blank's layer has as many cations as this one. What HSE06 adds to the blank is taken from a blank with eight. No cell was tested for whether bonds still join the silica to the hafnia.", "check_against_measurements": "At this dose the method failed its check. With La, Al and Y, mean shifts from the blank were 0.165 V off, where predicting no shift gives 0.166, though the three came out in the measured order. From the stack with no layer, which wasn't the check's zero, they were 0.05 V off. The measured values were interpolated or scaled from other doses, and the other elements and quantities are unchecked at this one. No measured shift was compared for Nd. Measured with Sc alone, in other stacks: −0.05 V for a whole film of its oxide, with fixed charge taken out (Adachi et al., ECS Transactions 11(4), 157, 2007).", "limits": "There is no silicon channel, gate metal or fixed charge, and the layer was put at the interface by hand. The potentials have no explicit long-range electrostatics. PET-MAD's energies favour large dipoles more than r²SCAN's do, so it probably exaggerates differences between layers. The slab's free faces can set its gap. The melt's height is fixed by an assumed volume for each oxide, which the added thickness mostly repeats.", "note": "This is one small glass. Its step scatters from glass to glass by 0.6 to 1.2 V, depending on the layer, so only the mean of many is a prediction. A state's shares are as our DFT code divides it among the atoms, and another division would give other shares.", "caution": "Some of these results are doubtful; see the notes after them.", "zero_of_the_shifts": "The blank only adds HfO₂ to HfO₂, which should shift nothing, yet its vacuum step lies 0.21 ± 0.05 V from that of the stack with no layer, for an unknown cause. So the zero of these shifts is unsure by about that much, and those from the blank were mostly more negative than the measured ones.", "threshold_shift_of_all_cells_V": {"mean": -0.239, "standard_error": 0.07, "cells": 127, "mean_from_the_stack_with_no_layer": -0.028}, "r2SCAN": {"vacuum_step_hafnia_less_silica_eV": -2.232, "slab_gap_eV": 3.989, "highest_filled_state_shares": {"O": 0.93, "Si": 0.0, "Hf": 0.05, "Nd": 0.0, "Sc": 0.01}, "lowest_empty_state_shares": {"O": 0.4, "Si": 0.0, "Hf": 0.6, "Nd": 0.0, "Sc": 0.0}, "threshold_shift_V": 0.277, "largest_force_left_eV_per_angstrom": 1.053, "dopants": {"Nd": {"effective_coordination_number": 4.42, "oxygen_bond_angstrom": 2.313, "share_of_its_oxygens_on_Si": 0.8, "share_of_its_oxygens_on_Hf": 0.3}, "Sc": {"effective_coordination_number": 4.75, "oxygen_bond_angstrom": 2.044, "share_of_its_oxygens_on_Si": 0.45, "share_of_its_oxygens_on_Hf": 0.73}}, "Si_O_Si_bridges": 41, "oxygens_on_one_Si": 14, "O_O_bonds": 0}, "structure_from_the_learned_potentials": {"cell_angstrom": [10.5, 10.5, 28.0], "elements": "O O O O O Si O Si O O O O Si O Si O Si O Si O O O O Si O Si Si Si O Si O O O Si O Si Si O Si Si O O Si O O Si O Si O O O O O O O Si Si O O O O Si O O O O O O Si O O Si O O O O Hf O Hf Hf Hf Hf O O O O O O O Hf O O O O O O Hf O Hf Hf O O O O O O Hf O O O O Hf O Hf O O O Hf O Hf O O O O Hf O O O O O Hf Hf Hf O O Hf Hf O O Hf O Hf Hf Hf O O Nd Sc O Sc O O O Nd", "tags": "1110100010101001100111111110100100011111110100100011001110100000010000101121112222212122212111212212111121221121212122222211221222121111121121121111111111", "positions_angstrom": [[3.989, 4.438, 9.928], [2.684, 7.711, 10.114], [6.62, 10.054, 14.497], [7.817, 4.798, 8.152], [6.16, 1.97, 15.388], [1.522, 1.25, 6.401], [5.402, 3.393, 7.895], [4.64, 0.647, 6.532], [8.729, 5.821, 12.49], [2.52, 8.545, 5.581], [7.568, 6.738, 9.888], [1.077, 5.396, 6.882], [4.737, 0.165, 9.638], [9.558, 6.74, 8.113], [8.636, 4.002, 6.996], [0.663, 2.761, 10.101], [3.339, 7.43, 11.585], [3.071, 0.876, 6.287], [10.462, 2.067, 8.755], [4.047, 8.633, 12.364], [3.224, 4.26, 12.39], [9.672, 5.182, 10.138], [3.654, 5.435, 16.968], [7.149, 1.141, 14.422], [0.127, 2.752, 17.304], [1.972, 5.14, 13.014], [7.091, 8.549, 14.897], [1.106, 8.886, 6.298], [5.659, 3.669, 11.815], [4.436, 5.568, 5.9], [0.708, 10.421, 5.838], [0.113, 1.209, 12.368], [4.964, 9.688, 5.899], [10.241, 6.297, 6.694], [1.336, 2.779, 5.796], [9.057, 6.77, 13.76], [4.46, 4.667, 11.424], [7.991, 8.044, 13.604], [5.422, 2.061, 12.194], [10.066, 2.024, 11.11], [4.657, 6.311, 11.484], [9.427, 1.226, 9.766], [2.011, 4.146, 6.428], [10.488, 7.505, 13.709], [1.316, 8.785, 7.925], [4.153, 4.334, 8.38], [1.256, 9.719, 14.357], [5.995, 3.208, 6.371], [0.04, 7.7, 5.916], [4.352, 5.691, 7.521], [8.876, 6.059, 15.15], [5.718, 7.684, 14.764], [7.597, 3.036, 6.265], [9.241, 5.176, 6.026], [3.155, 10.166, 9.547], [0.827, 8.245, 14.881], [9.626, 4.716, 11.669], [9.753, 3.099, 7.737], [9.068, 3.198, 11.709], [5.626, 4.54, 5.506], [3.855, 8.33, 7.82], [4.02, 8.399, 6.19], [4.667, 7.1, 5.454], [5.421, 1.825, 5.767], [1.115, 1.322, 7.946], [4.959, 1.316, 10.814], [2.792, 3.655, 7.781], [5.012, 0.698, 8.117], [2.661, 8.774, 8.842], [3.067, 4.83, 5.386], [5.737, 9.47, 10.025], [8.626, 5.834, 9.082], [8.747, 1.221, 14.926], [3.831, 2.774, 16.743], [2.104, 1.997, 22.613], [6.834, 1.504, 12.85], [4.016, 9.261, 18.427], [5.545, 0.283, 18.971], [7.353, 8.394, 22.186], [2.102, 5.808, 21.09], [0.353, 8.396, 22.188], [0.354, 3.144, 22.188], [7.354, 6.921, 20.798], [9.195, 0.345, 18.888], [0.352, 9.646, 20.603], [2.01, 0.338, 18.878], [0.354, 1.673, 20.798], [5.604, 7.249, 22.612], [0.354, 4.396, 20.605], [5.339, 6.303, 16.264], [9.101, 9.688, 22.559], [5.463, 5.522, 18.998], [2.129, 5.569, 18.994], [0.408, 5.72, 17.064], [9.102, 1.997, 22.612], [7.888, 2.888, 17.566], [3.854, 8.394, 22.189], [7.352, 1.672, 20.798], [5.574, 1.529, 17.295], [5.602, 5.808, 21.09], [7.154, 5.813, 17.068], [2.158, 3.057, 18.674], [7.268, 0.306, 17.106], [5.777, 8.275, 18.58], [2.103, 7.248, 22.614], [9.155, 8.219, 18.534], [5.602, 0.559, 21.087], [9.103, 7.247, 22.613], [3.924, 0.197, 16.902], [2.251, 7.536, 15.122], [3.851, 4.394, 20.607], [0.399, 9.456, 18.391], [7.352, 9.645, 20.602], [3.704, 3.382, 14.754], [3.851, 9.644, 20.604], [5.068, 4.826, 14.958], [2.1, 9.689, 22.562], [2.102, 0.559, 21.088], [0.353, 6.922, 20.799], [9.103, 0.56, 21.087], [5.603, 1.998, 22.612], [5.602, 4.44, 22.564], [5.549, 3.044, 18.604], [9.079, 5.33, 18.847], [7.353, 3.144, 22.188], [3.853, 1.672, 20.799], [1.966, 1.91, 15.138], [3.853, 6.921, 20.802], [7.351, 4.395, 20.605], [2.1, 4.439, 22.565], [7.152, 4.429, 18.547], [9.103, 5.808, 21.089], [7.382, 9.338, 18.484], [4.302, 1.981, 13.371], [4.072, 7.971, 16.772], [2.0, 1.633, 17.221], [3.839, 4.21, 18.526], [9.102, 4.438, 22.561], [2.082, 8.332, 18.435], [9.055, 1.4, 17.103], [5.603, 9.69, 22.561], [0.504, 4.357, 18.503], [9.105, 6.715, 17.049], [3.853, 3.144, 22.189], [0.375, 0.29, 16.798], [2.256, 6.646, 12.485], [3.779, 9.314, 14.695], [0.403, 1.005, 14.279], [2.154, 4.689, 14.536], [2.199, 6.818, 17.097], [7.758, 8.342, 16.344], [0.105, 8.188, 16.364], [0.555, 4.697, 12.418], [6.541, 7.973, 11.342]]}, "structure_after_r2SCAN": {"cell_angstrom": [10.5, 10.5, 28.0], "elements": "O O O O O Si O Si O O O O Si O Si O Si O Si O O O O Si O Si Si Si O Si O O O Si O Si Si O Si Si O O Si O O Si O Si O O O O O O O Si Si O O O O Si O O O O O O Si O O Si O O O O Hf O Hf Hf Hf Hf O O O O O O O Hf O O O O O O Hf O Hf Hf O O O O O O Hf O O O O Hf O Hf O O O Hf O Hf O O O O Hf O O O O O Hf Hf Hf O O Hf Hf O O Hf O Hf Hf Hf O O Nd Sc O Sc O O O Nd", "tags": "1110100010101001100111111110100100011111110100100011001110100000010000101121112222212122212111212212111121221121212122222211221222121111121121121111111111", "positions_angstrom": [[4.314, 4.705, 9.88], [2.591, 7.705, 10.096], [5.809, 9.603, 14.334], [7.817, 4.798, 8.152], [5.039, 1.406, 15.372], [1.522, 1.25, 6.401], [5.402, 3.393, 7.895], [4.64, 0.647, 6.532], [8.009, 5.417, 12.36], [2.52, 8.545, 5.581], [7.545, 6.78, 9.811], [1.077, 5.396, 6.882], [4.585, 0.261, 9.642], [9.558, 6.74, 8.113], [8.636, 4.002, 6.996], [0.478, 2.64, 10.221], [2.83, 7.394, 11.683], [3.071, 0.876, 6.287], [10.462, 2.067, 8.755], [3.26, 8.625, 12.583], [2.485, 4.259, 11.675], [9.538, 5.128, 10.21], [2.549, 4.97, 16.922], [6.184, 0.709, 14.434], [-1.018, 2.252, 17.321], [1.475, 4.948, 12.759], [6.06, 8.088, 14.866], [1.106, 8.886, 6.298], [5.108, 3.712, 12.139], [4.436, 5.568, 5.9], [0.708, 10.421, 5.838], [-0.48, 0.94, 12.288], [4.964, 9.688, 5.899], [10.241, 6.297, 6.694], [1.336, 2.779, 5.796], [8.024, 6.302, 13.712], [4.028, 4.708, 11.461], [6.718, 7.333, 13.534], [4.781, 2.079, 12.239], [9.726, 1.831, 10.995], [4.192, 6.339, 11.783], [9.323, 1.119, 9.546], [2.011, 4.146, 6.428], [9.265, 7.343, 13.712], [1.316, 8.785, 7.925], [4.153, 4.334, 8.38], [0.272, 9.34, 14.445], [5.995, 3.208, 6.371], [0.04, 7.7, 5.916], [4.352, 5.691, 7.521], [7.958, 5.533, 15.078], [4.622, 7.405, 15.18], [7.597, 3.036, 6.265], [9.241, 5.176, 6.026], [3.043, 10.202, 9.495], [-0.23, 7.86, 14.863], [9.151, 4.503, 11.633], [9.753, 3.099, 7.737], [8.647, 2.981, 11.469], [5.626, 4.54, 5.506], [3.855, 8.33, 7.82], [4.02, 8.399, 6.19], [4.667, 7.1, 5.454], [5.421, 1.825, 5.767], [1.115, 1.322, 7.946], [4.55, 1.508, 10.726], [2.792, 3.655, 7.781], [5.012, 0.698, 8.117], [2.661, 8.774, 8.842], [3.067, 4.83, 5.386], [5.539, 9.607, 10.21], [8.626, 5.834, 9.082], [7.764, 0.827, 14.976], [2.89, 2.278, 16.837], [1.032, 1.432, 22.568], [6.063, 1.319, 12.94], [2.811, 8.845, 18.39], [4.493, -0.305, 18.931], [6.282, 7.83, 22.141], [1.03, 5.243, 21.045], [-0.719, 7.831, 22.143], [-0.718, 2.579, 22.143], [6.282, 6.357, 20.753], [8.098, -0.202, 18.872], [-0.719, 9.081, 20.558], [1.05, -0.235, 18.851], [-0.718, 1.108, 20.753], [4.532, 6.685, 22.567], [-0.718, 3.831, 20.56], [4.306, 6.087, 16.809], [8.029, 9.124, 22.514], [4.388, 5.064, 18.837], [1.068, 5.024, 18.967], [-0.635, 5.15, 17.001], [8.03, 1.432, 22.566], [6.622, 2.287, 17.46], [2.782, 7.83, 22.144], [6.28, 1.107, 20.752], [4.633, 1.082, 17.378], [4.53, 5.243, 21.045], [6.259, 5.474, 17.218], [1.088, 2.522, 18.608], [6.223, -0.244, 17.057], [4.729, 7.699, 18.207], [1.031, 6.683, 22.569], [8.102, 7.669, 18.522], [4.53, -0.006, 21.042], [8.031, 6.683, 22.568], [2.833, -0.26, 16.873], [1.13, 7.017, 15.0], [2.779, 3.829, 20.562], [-0.69, 8.906, 18.368], [6.281, 9.08, 20.557], [3.25, 3.129, 14.961], [2.779, 9.08, 20.56], [4.564, 4.417, 15.506], [1.029, 9.125, 22.517], [1.03, -0.006, 21.043], [-0.719, 6.358, 20.754], [8.031, -0.005, 21.042], [4.531, 1.434, 22.568], [4.53, 3.875, 22.519], [4.494, 2.552, 18.751], [8.054, 4.712, 18.854], [6.281, 2.579, 22.143], [2.781, 1.107, 20.754], [0.914, 1.506, 15.191], [2.781, 6.356, 20.757], [6.279, 3.83, 20.56], [1.028, 3.874, 22.52], [6.124, 3.904, 18.489], [8.031, 5.244, 21.044], [6.349, 8.794, 18.401], [3.529, 2.049, 13.267], [2.737, 7.541, 16.845], [0.989, 1.112, 17.158], [2.753, 3.686, 18.468], [8.03, 3.873, 22.516], [0.941, 7.769, 18.529], [8.017, 0.884, 17.09], [4.532, 9.125, 22.516], [-0.558, 3.824, 18.471], [8.112, 6.212, 16.96], [2.781, 2.579, 22.144], [-0.675, -0.203, 16.852], [1.614, 6.547, 12.351], [2.68, 8.824, 14.786], [-0.529, 0.668, 14.21], [1.931, 4.417, 14.2], [1.058, 6.349, 17.039], [6.959, 7.914, 16.198], [-0.829, 7.706, 16.408], [-0.06, 4.531, 12.579], [6.153, 7.753, 11.095]]}, "notes_on_the_results": {"known_limit": "Where our DFT code holds a lanthanide's 4f shell in the core, it uses pslibrary's PAW files with an added f projector. That projector was set by agreement with VASP, so a repeat in VASP isn't wholly independent. "}, "run_times": ["melt and quench of 2 cells with the learned potential PET-MAD, 64 runs (154 atoms): 2,997 to 4,966 s each on 4 vCPUs (AMD EPYC, Intel Xeon).", "r²SCAN relaxation in our DFT code, 128 runs (154 atoms): 98 to 805 s each on 16 vCPUs (AMD EPYC, Intel Xeon).", "HSE06 single point in our DFT code, 4 runs (154 atoms): 372 to 585 s each on 16 vCPUs (AMD EPYC)."]}